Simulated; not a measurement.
{"formula": "CsGaSb2", "space_group": "C2/c", "property": "spin–orbit splittings at the band edges", "method": {"name": "r²SCAN with spin–orbit coupling", "program": "dft", "known_error": "In our tests on 11 semiconductors with no atom heavier than tellurium, r²SCAN's split-off energies were typically 5% under the measured ones (in Carrier and Wei, arXiv:cond-mat/0403409), while its gaps are usually too narrow, and its spin splittings have had only one test against measurement (Sakano et al., arXiv:1205.3005)."}, "notes": ["The bands, and so the gap, were made self-consistent with spin–orbit coupling, with no atom moved.", "The crystal has an inversion, which with time reversal keeps every level twofold, so no band's spins are split.", "Coordinates of k are in the reciprocal axes of the conventional cell.", "The remaining notes are on the crystal's structure and ground state.", "With spin–orbit coupling a gap in r²SCAN+rVV10 is usually too narrow, so it needn't be nearer the real one than the gap without."], "caution": "The crystal's structure or ground state is in some doubt; see the notes after the results.", "structure": {"cell": {"a": 6.337, "b": 14.8, "c": 6.39, "beta": 110.94}, "sites": [["Cs", "4e", 0, 0.0965, 0.25], ["Ga", "4e", 0, 0.742, 0.25], ["Sb", "8f", 0.1494, 0.36, 0.1272]], "relaxed_in": "r²SCAN+rVV10", "starting_structure": "a calculated one from the Alexandria database"}, "values": {"r²SCAN_gap_without_the_coupling_eV": 0.41, "r²SCAN_gap_with_the_coupling_eV": 0.28, "valence_top_at": "near k = (0.47, 0.01, −0.45)", "conduction_bottom_at": "near k = (0.69, 0.02, −0.32)", "valence_spin_splitting_meV": 0, "valence_spin_splitting_coefficient_α_eV_Å": 0, "conduction_spin_splitting_meV": 0, "conduction_spin_splitting_coefficient_α_eV_Å": 0}, "ground_state": {"method": "r²SCAN+rVV10", "program": "dft", "energy_above_hull_meV_per_atom": 26, "magnetic_order": "none"}, "notes_on_the_results": {"notes": ["Without the coupling, neither edge is a threefold level that lies clear of the other bands, so no split-off energy is given.", "The remaining notes are on the crystal's structure and ground state.", "In r²SCAN+rVV10, a gap as narrow as this crystal's is often half the real one, or less."]}, "run_times": {"this_property": ["r²SCAN single point, 2 runs (8 atoms): 9 s (40 k-points) and 15 s (135 k-points) on 4 vCPUs (Intel Xeon).", "r²SCAN single point with band energies (8 atoms, 90 k-points, bands at 150 k-points): 18 s on 16 vCPUs (Intel Xeon).", "r²SCAN single point with band energies, 2 runs (8 atoms, 90 k-points): 15 s (bands at 38 k-points) and 20 s (bands at 44 k-points) on 4 vCPUs (Intel Xeon).", "r²SCAN+SOC single point with band energies (8 atoms, 60 k-points, with a search for the band edges over many further k-points): 14 s on 16 vCPUs (Intel Xeon).", "Together these used 12 vCPU-minutes."]}}